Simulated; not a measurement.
{"formula": "RuAuSb6", "space_group": "C2/m", "property": "Mössbauer parameters", "of": {"nucleus": "197Au"}, "method": {"name": "r²SCAN+rVV10", "program": "dft", "known_error": "Those of linear gold(I) were 11 to 38% too small, and those of square-planar gold(III) up to 1.9 mm/s off, most of all where the measured one is near zero."}, "notes": ["Spin–orbit coupling is left out, which can move the gradients at and beside Au and Sb. In our tests it moved some heavy elements' by next to nothing, and Bi's in Bi₂Se₃ by over half."], "structure": {"cell": {"a": 13.314, "b": 9.42, "c": 9.447, "beta": 134.45}, "sites": [["Ru", "4e", 0.25, 0.25, 0], ["Au", "4f", 0.25, 0.25, 0.5], ["Sb", "4i", 0.1436, 0, 0.2948], ["Sb", "4i", 0.1695, 0, 0.0164], ["Sb", "8j", 0.0098, 0.3474, 0.8541], ["Sb", "8j", 0.1516, 0.1569, 0.6622]], "relaxed_in": "r²SCAN+rVV10", "starting_structure": "a calculated one from the Alexandria database"}, "values": {"sites": {"Au": {"isomer_shift_mm_per_s": null, "quadrupole_splitting_mm_per_s": -0.14, "Vzz_1e21_V_per_m2": -1.28, "asymmetry": 0.6, "Vzz_axis": "towards a neighbouring Sb"}}}, "ground_state": {"method": "r²SCAN+rVV10", "program": "dft", "energy_above_hull_meV_per_atom": 19, "magnetic_order": "none"}, "notes_on_the_results": {"notes": ["The parameters are for atoms at rest. Velocities are for the γ ray of 77.3 keV. The splitting has the sign of eQVzz, for the ground level's tabulated quadrupole moment Q of +547 mb (Stone, IAEA, INDC(NDS)-0833, 2021).", "At Au the isomer shift comes out as +2.39 mm/s.", "At Au, a coarser mesh of k-points changes the quadrupole splitting by 0.02 mm/s.", "By Löwdin's projections in the DFT code, Au's d orbitals hold 9.53 electrons, and dxy + dx²−y² − (dxz + dyz)/2 − dz² is +0.01, with z along the axis of Vzz. These counts move charge from anions to cations, so they compare only between sites with like neighbours, and to about 0.03 electron. A positive imbalance makes Vzz more positive, but uneven p orbitals, which aren't counted, often outweigh it.", "The isomer shift is against a source in Pt, from the density at the nucleus by a straight line that is fitted to the measured shifts of 12 sites. It misses those by nearly a fifth of their range, so the shift isn't given as a value."]}, "run_times": {"this_property": ["r²SCAN+rVV10 single point with electric field gradients (16 atoms, 500 k-points): 92 s on 16 vCPUs (Intel Xeon).", "r²SCAN+rVV10 single point with electric field gradients on a coarser k-mesh as a check (16 atoms, 6×6×6 k-mesh): 2.6 min on 4 vCPUs (Intel Xeon).", "r²SCAN+rVV10 single point (16 atoms, 6×6×6 k-mesh): 20 s on 16 vCPUs (AMD EPYC).", "Together these used 40 vCPU-minutes."]}}